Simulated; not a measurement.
{"formula": "Li6Zn3(BO3)4", "space_group": "P-1", "property": "refractive index and optical absorption", "method": {"name": "r²SCAN by independent particles, moved to HSE06's gap, without excitons, local fields, phonons or spin–orbit coupling", "program": "dft", "known_error": "In our tests on 54 crystals with direct gaps over 1.2 eV, it missed the refractive index measured below the gap by 3% on average, while Abbe numbers were about a quarter too high, and absorption near the edge was often only half the measured."}, "notes": ["The remaining notes are on the crystal's structure and ground state.", "The gap in r²SCAN is typically 20 to 30% too narrow, by our tests."], "values": {"refractive_index_at_long_wavelengths": 1.62, "electronic_permittivity": 2.62, "refractive_index_at_589_nm": 1.63, "refractive_index_at_589_nm_by_polarisation": {"at 37° from b": 1.59, "at 9° from a": 1.65, "at 14° from c": 1.66}, "birefringence_at_long_wavelengths": 0.067, "birefringence_at_589_nm": 0.07, "abbe_number": 63, "onset_of_direct_absorption_at_1_per_μm_eV": 6.29, "onset_above_band_gap_eV": 0.68, "onset_of_direct_absorption_at_10_per_μm_eV": 7.26, "direct_absorption_at_589_nm_per_μm": 0, "efficiency_of_an_ideal_solar_cell_0.5_μm_thick_by_direct_absorption_percent": 0.0}, "structure": {"cell": {"a": 4.943, "b": 9.447, "c": 11.918, "alpha": 105.54, "beta": 101.79, "gamma": 104.2}, "sites": [["Li", "2i", 0.1135, 0.1501, 0.413], ["Li", "2i", 0.2087, 0.6268, 0.1775], ["Li", "2i", 0.2317, 0.9193, 0.2211], ["Li", "2i", 0.2612, 0.0968, 0.0648], ["Li", "2i", 0.2872, 0.3852, 0.5443], ["Li", "2i", 0.3742, 0.5342, 0.8166], ["Zn", "2i", 0.1579, 0.7326, 0.946], ["Zn", "2i", 0.2538, 0.1793, 0.6894], ["Zn", "2i", 0.3563, 0.7229, 0.6529], ["B", "2i", 0.1867, 0.4095, 0.3016], ["B", "2i", 0.2242, 0.9471, 0.8154], ["B", "2i", 0.2834, 0.7907, 0.4291], ["B", "2i", 0.2888, 0.3067, 0.9351], ["O", "2i", 0.0056, 0.7175, 0.0794], ["O", "2i", 0.0105, 0.7928, 0.4406], ["O", "2i", 0.0218, 0.444, 0.2108], ["O", "2i", 0.0666, 0.3461, 0.3785], ["O", "2i", 0.0726, 0.0065, 0.7384], ["O", "2i", 0.121, 0.9185, 0.9087], ["O", "2i", 0.3629, 0.8161, 0.3305], ["O", "2i", 0.4089, 0.3507, 0.8501], ["O", "2i", 0.4493, 0.2825, 0.0329], ["O", "2i", 0.4725, 0.7591, 0.514], ["O", "2i", 0.4746, 0.9162, 0.7972], ["O", "2i", 0.4839, 0.4391, 0.317]], "relaxed_in": "r²SCAN", "starting_structure": "a measured one from the Crystallography Open Database"}, "ground_state": {"method": "r²SCAN", "program": "dft", "energy_above_hull_meV_per_atom": 0, "magnetic_order": "none"}, "notes_on_the_results": {"notes": ["Every transition is moved up by 1.33 eV, which makes the least direct gap 5.92 eV, as in HSE06. The band gap in HSE06 is 5.61 eV, and without phonons nothing is absorbed between the two.", "The transition across r²SCAN's least direct gap, at Γ, is forbidden or nearly so: its Kane energy 2|p|²/m is under 0.01 eV. The first transition at that point whose mean Kane energy is 1 eV or more lies 0.39 eV higher.", "Direct absorption that is under 1 per μm, but can still matter in a thick piece, begins at the least direct gap of 5.92 eV.", "Some polarisation reaches 1 per μm at 6.25 eV, and at 6.75 eV all of them do, a spread of 0.49 eV. The first polarisation lies at 41° from c and the last at 38° from b, 81° apart.", "Up to 13 eV, the mean ε₂, smoothed by 0.1 eV, has a peak of 3.3 at 10.5 eV.", "The onsets share the error of HSE06's gap. In our tests on crystals other than halides to which it gave 4 to 6 eV, HSE06 missed 14 measured band gaps by 0.4 eV on average, nearly always too narrow, and 28 edges of absorption by as much, either way."]}, "run_times": {"this_property": ["HSE06 single point with band energies (50 atoms, 12 k-points, bands at 4 k-points): 45 s on 16 vCPUs (Intel Xeon).", "r²SCAN single point with independent-particle optics (50 atoms, 36 k-points, 18-point k-mesh for the optics, 259 bands, k·p interpolation between the k-points): 61 s on 16 vCPUs (AMD EPYC).", "r²SCAN single point with independent-particle optics (50 atoms, 36 k-points, 1 k-point for the optics, 82 empty bands): 24 s on 16 vCPUs (AMD EPYC).", "Together these used 35 vCPU-minutes."]}}